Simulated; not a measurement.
{"formula": "TlH5P2O8", "space_group": "C2/c", "property": "electric field gradients and quadrupole couplings", "method": {"name": "r²SCAN", "program": "dft", "known_error": "In our tests on 74 crystals, 83 quadrupole couplings of various elements lay typically 10% from the measured ones, and within 25% four times in five, though small ones can be far off."}, "notes": ["The gradients are for atoms at rest. Vzz is the tensor's principal value of largest size. A coupling is the size of eQVzz/h, for the isotope's tabulated quadrupole moment Q (Stone, IAEA, INDC(NDS)-0833, 2021). A site's number counts its element's sites in the structure's order.", "Spin–orbit coupling is left out, which can move the gradients at and beside Tl. In our tests it moved some heavy elements' by next to nothing, and Bi's in Bi₂Se₃ by over half.", "We haven't compared a gradient at Tl with measurement, so the known error doesn't cover it.", "Our tests had no ²H. Where water or a CH₃, NH₃ or NH₄ group turns, a measured coupling is an average, and can be far smaller.", "The remaining notes are on the crystal's structure and ground state.", "The gap in r²SCAN is typically 20 to 30% too narrow, by our tests.", "With spin–orbit coupling a gap in r²SCAN is usually too narrow, so it needn't be nearer the real one than the gap without."], "caution": "Some of these results are doubtful; see the notes after them.", "values": {"sites": {"Tl": {"Vzz_1e21_V_per_m2": -7.83, "asymmetry": 0.73}, "H1": {"Vzz_1e21_V_per_m2": 0.55, "asymmetry": 0.23, "isotope": "2H", "quadrupole_coupling_size_MHz": 0.038, "highest_NQR_line_MHz": 0.03}, "H2": {"Vzz_1e21_V_per_m2": 2.67, "asymmetry": 0.13, "isotope": "2H", "quadrupole_coupling_size_MHz": 0.184, "highest_NQR_line_MHz": 0.144}, "H3": {"Vzz_1e21_V_per_m2": 2.18, "asymmetry": 0.12, "isotope": "2H", "quadrupole_coupling_size_MHz": 0.15, "highest_NQR_line_MHz": 0.117}, "P": {"Vzz_1e21_V_per_m2": 2.35, "asymmetry": 0.92}, "O1": {"Vzz_1e21_V_per_m2": 9.3, "asymmetry": 0.56, "Vzz_axis": "at 48° to the line to its nearest atom, an H", "isotope": "17O", "quadrupole_coupling_size_MHz": 5.76, "highest_NQR_line_MHz": 1.64}, "O2": {"Vzz_1e21_V_per_m2": 11.6, "asymmetry": 0.8, "Vzz_axis": "at 34° to the line to its nearest atom, an H", "isotope": "17O", "quadrupole_coupling_size_MHz": 7.19, "highest_NQR_line_MHz": 1.96}, "O3": {"Vzz_1e21_V_per_m2": 10.9, "asymmetry": 0.77, "Vzz_axis": "at 37° to the line to its nearest atom, an H", "isotope": "17O", "quadrupole_coupling_size_MHz": 6.75, "highest_NQR_line_MHz": 1.86}, "O4": {"Vzz_1e21_V_per_m2": 8.25, "asymmetry": 0.33, "Vzz_axis": "towards a neighbouring P", "isotope": "17O", "quadrupole_coupling_size_MHz": 5.1, "highest_NQR_line_MHz": 1.5}}}, "structure": {"cell": {"a": 10.198, "b": 7.78, "c": 9.594, "beta": 102.09}, "sites": [["Tl", "4a", 0, 0, 0], ["H", "4e", 0, 0.3015, 0.25], ["H", "8f", 0.1598, 0.4578, 0.4806], ["H", "8f", 0.1812, 0.268, 0.8228], ["P", "8f", 0.1831, 0.4434, 0.1965], ["O", "8f", 0.0801, 0.2979, 0.1752], ["O", "8f", 0.1516, 0.4164, 0.5773], ["O", "8f", 0.1787, 0.1371, 0.8173], ["O", "8f", 0.1922, 0.4631, 0.8364]], "relaxed_in": "r²SCAN", "starting_structure": "a measured one from the Crystallography Open Database"}, "ground_state": {"method": "r²SCAN", "program": "dft", "energy_above_hull_meV_per_atom": 0, "magnetic_order": "none"}, "notes_on_the_results": {"notes": ["By Löwdin's projections, O1's p orbital along the axis of Vzz holds 1.52 electrons, and the two across it 1.78 each on average; O2's p orbital along the axis of Vzz holds 1.47 electrons, and the two across it 1.80 each on average; O3's p orbital along the axis of Vzz holds 1.48 electrons, and the two across it 1.79 each on average. These counts move charge from anions to cations, so they compare only between sites with like neighbours, and to about 0.03 electron. In our tests such counts followed large changes of a gradient, but not always those of about 10%.", "Where the asymmetry is near 1, Vzz's sign and axis say little."]}, "run_times": {"this_property": ["r²SCAN single point with electric field gradients (32 atoms, 108 k-points): 10 s on 16 vCPUs (AMD EPYC).", "r²SCAN single point (32 atoms, 108 k-points): 12 s on 16 vCPUs (AMD EPYC).", "Together these used 5.9 vCPU-minutes."]}}